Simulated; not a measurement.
{"property": "capture of carriers at a defect's level", "host": "monoclinic HfO₂", "formula": "HfO2", "space_group": "P2_1/c", "defect": "Si on a site of Hf next to an interstitial O", "symbol": "Si_Hf–O_i", "level": "(+1/0)", "method": "Every value is calculated by DFT, and not measured, in our plane-wave PAW DFT code. Each is under its method's name: the screened hybrid HSE06; DD-r²SCAN, which is r²SCAN with a share of 1/ε∞ = 0.22 of unscreened exact exchange; the middle-range hybrid HISS; or plain r²SCAN, whose gap is too narrow. The cell has 144 sites, on r²SCAN's lattice, with one mean-value k-point and smooth cutoffs centred on 510 eV (HSE06 and HISS) and 540 eV (DD-r²SCAN and r²SCAN). Each charge's start came from a search of many sites, shapes and spins in r²SCAN and HSE06, on an earlier build. HSE06 relaxed those starts. To find two states that a downhill path joins, one charge's structure is then given the other charge and relaxed. Each method relaxed both states at those spins, and followed each along the line through the minima, with closed shells kept unpolarised. Lower electronic states were searched for at both minima's structures, and not at the other points. The points take a looser SCF tolerance than the default, which moved a test's energy by under 0.2 meV. Where the carrier leaves its orbital on the defect, the difference of the two curves is extended as a straight line. Levels have Kumagai and Oba's correction (Phys. Rev. B 89, 195205), and count from that method's own band edges. The ions beyond the cell are added, as a second vibration that a point charge displaces, to the relaxation energies, Huang–Rhys factors, light, barriers and cross-sections. Cross-sections follow Alkauskas, Yan and Van de Walle (Phys. Rev. B 90, 075202), on each method's anharmonic curves. All take HSE06's electron–phonon coupling with the bands within 26 meV of the edge, uncorrected for the cell's charge, and a point charge's Sommerfeld factor at HSE06's harmonic mean mass. That analysis is by our own code. There is no spin–orbit coupling, dispersion term, vibrational entropy or narrowing of the gap by vibrations.", "lab_check": {"result": "This kind missed most of the marks that were set before it was compared with measurements. Only its levels passed. The figures are HSE06's, mostly for Si, Ge and GaN, and no gate oxide or silicon nitride was checked.", "levels": "Passed in HSE06 and DD-r²SCAN, and missed in the other two. 55 of 57 were found, and missed by 0.13 eV on average (10% of the gap), and by up to 0.67. DD-r²SCAN's missed by 0.13, HISS's by 0.18 and r²SCAN's by 0.28. Differences within a host missed by 0.14 eV, which is 90% of their mean size, though those over 0.2 eV had the right sign in 93% of pairs. The only three in oxides (Ga₂O₃ and ZnO) were all about 0.4 eV too shallow (34 to 71% of their depth). HSE06's gaps of GaN and AlN are 8% too narrow, and the other hybrids' 5 to 16% too wide. Oxides' gaps may be further off.", "relaxation_energies": "Missed. 20 were too large by 0.17 eV on average (53% of the measured mean), as an offset and not a factor, and the other hybrids' were larger still. In GaN about 0.07 eV of that comes from how the measured ones are defined. Changes within a host were good to 28%, and those over 0.1 eV had the right sign in 96% of pairs. Ten phonon energies were 37% too low, largely as they leave out the ions beyond the cell.", "light": "Missed. All 16 energies were too low, by 0.45 eV on average (17%; DD-r²SCAN's missed by 12% and HISS's by 11%) and by up to 1.3 in ZnO, though changes over 0.2 eV within a host all had the right sign. Ten widths in GaN were within 11% on average, but their order was unreliable.", "cross_sections": "Missed badly. 30 of 44 got a value. The 16 that release under three times their relaxation energy were off by a median factor of 10, and by up to 10⁵. The other 14 were off by a median factor of about 6,000, and by up to 10¹⁰ or more, nearly all too low, as were all 7 at attractive centres.", "barriers": "Missed. The cross-sections' own had a value for only 11, which missed by 0.02 eV on average, or as much as their size. Of the 16 classical barriers on the curves, 8 were under 0.1 eV, and the rest were 0.12 to 2.3 eV. So a high barrier or a small cross-section here doesn't show that the real capture is slow."}, "known_error": "A random sample, of 69 levels of 25 defects, was repeated in HSE06 in a cell about twice as large, at one k-point. In gaps over 2 eV the levels moved by 0.3% of the gap on average, the relaxation energies by 1.5% of their mean and the barriers by 5% of theirs. In narrower gaps those were 1.3%, 7% and 27%, the last mostly in a few cases. Cross-sections typically moved under twofold, but at worst by over 10⁵ (in Ge). By the later, fuller set of those repeats, about one in nine distances between the minima, and one in seven Huang–Rhys factors, moved by 10% or more. Searching 26 crossings in all coordinates changed their barriers by about 20% of their mean, and lowered 5 by over 0.1 eV. In a small cell, VASP's HSE06 repeated 172 sums of the two relaxation energies to 0.3% of their mean in the wider gaps, and to 0.5% in the narrower. In one more it ended in another electronic state, and was 55% higher. A barrier that rests on an extended curve is rough. Searching 61 defects again, with three times the random moves, found a lower state at 7 of their 183 stable charges (4%).", "definitions": "Q is the mass-weighted distance along the straight line from the higher charge's minimum (x = 0) to the lower's (x = 1). A charge's relaxation energy is its energy at the other's structure above its own minimum. Its phonon energy is from the cell's curvature along Q about that minimum, and its Huang–Rhys factor counts the phonons in its relaxation. A barrier on the curves is the least classical energy at which the two states meet, with the carrier at its band's edge. Tunnelling or a crossing off the line can make a real activation energy far lower, and a repulsive centre's field adds to it. Marcus's is (released − λ)²/4λ, for the mean relaxation energy λ, where the two are within twofold. A capture is inverted if it releases more than the final charge's relaxation energy. Light's energies are vertical ones, between the level and that band's edge. They're given where they lie in the gap and both charges keep the carrier on the defect, and don't show that it glows. A width is at half height, for a Gaussian. It takes one vibration along the line for all those in the cell, and so is narrower than they would give wherever soft and stiff ones both take part. A cross-section is for direct capture by many phonons alone, into one final structure, and is the coefficient over √(3kT/m), with the density-of-states mass. It leaves out capture through excited or hydrogen-like states, other vibrations, Auger capture and light, so a real one can be far larger. The carrier is taken to be in its band, though many oxides trap holes by themselves. A host's atom between the sites, with an empty site beside it, has sometimes just swung aside by about 1 Å, with its bonds whole. A small v is a vacancy.", "notes_with_values_in_HSE06_unless_they_name_another_method": ["In this host HSE06 traps a hole with no defect, about 0.11 eV from its band's edge. So a defect binds one only by as much as its level is deeper than that.", "Some of these results are doubtful; see the notes after them."], "band_gap_eV": {"HSE06": 5.72, "DD-r²SCAN": 6.58, "HISS": 6.58, "r²SCAN": 4.59}, "level_above_valence_band_eV": {"HSE06": 0.86, "DD-r²SCAN": 1.24, "HISS": 1.24, "r²SCAN": 0.27}, "distance_between_the_minima_u½Å": {"HSE06": 5.44, "DD-r²SCAN": 5.4, "HISS": 5.23, "r²SCAN": 5.47}, "longest_move_of_an_atom_Å": {"HSE06": 0.65, "DD-r²SCAN": 0.64, "HISS": 0.59, "r²SCAN": 0.67}, "part_of_each_relaxation_energy_from_ions_beyond_the_cell_eV": 0.28, "states": [{"charge": 1, "net_spin_μB": 1, "structure_in_HSE06": "One O lies between the sites, with 1 O at 1.34 Å, 1 Si at 1.82 Å and 1 Hf at 2.64 Å. One Si lies 0.66 Å from a 7-fold site of Hf, with 5 O at 1.67 to 1.82 Å. Those two atoms are 1.82 Å apart.", "relaxation_is_a_rough_one_from_an_extended_curve_in": "HSE06, DD-r²SCAN and r²SCAN", "relaxation_energy_eV": {"HSE06": 1.23, "DD-r²SCAN": 1.33, "HISS": 1.4, "r²SCAN": 0.97}, "phonon_energy_meV": {"HSE06": 27, "DD-r²SCAN": 28, "HISS": 30, "r²SCAN": 26}, "Huang_Rhys_factor": {"HSE06": 39.0, "DD-r²SCAN": 40.0, "HISS": 40.0, "r²SCAN": 30.0}}, {"charge": 0, "net_spin_μB": 0, "structure_in_HSE06": "One Si lies 0.48 Å from a 7-fold site of Hf, with 5 O at 1.67 to 1.83 Å. One O lies 0.94 Å from a 4-fold site of O, with 1 O at 1.40 Å, 1 Si at 1.82 Å and 2 Hf at 2.32 to 2.74 Å. Those two atoms are 1.82 Å apart. Of the host's other atoms, these have drawn apart: Hf–O from 2.25 to 2.95 Å.", "relaxation_energy_eV": {"HSE06": 1.82, "DD-r²SCAN": 1.91, "HISS": 2.04, "r²SCAN": 1.63}, "phonon_energy_meV": {"HSE06": 35, "DD-r²SCAN": 37, "HISS": 41, "r²SCAN": 33}, "Huang_Rhys_factor": {"HSE06": 47.0, "DD-r²SCAN": 47.0, "HISS": 46.0, "r²SCAN": 44.0}}], "electron_capture": {"reaction": "Si_Hf–O_i(+1) + e⁻ → Si_Hf–O_i(0)", "centre": "attractive", "energy_released_eV": {"HSE06": 4.86, "DD-r²SCAN": 5.34, "HISS": 5.34, "r²SCAN": 4.31}, "barrier_on_the_curves_eV": {"HSE06": "not found, as the level stops moving", "DD-r²SCAN": "not found, as the level stops moving", "HISS": "not found, as the level stops moving", "r²SCAN": "not found, as the level stops moving"}, "Marcus's_barrier_eV": {"HSE06": 1.81, "DD-r²SCAN": 2.14, "HISS": 1.9, "r²SCAN": 1.75}, "emitted_light_eV": {"HSE06": 3.03, "DD-r²SCAN": 3.43, "HISS": 3.29, "r²SCAN": 2.68}, "its_width_at_0_K_eV": {"HSE06": 0.38, "r²SCAN": 0.38}, "no_cross_section": "The curves give none."}, "hole_capture": {"reaction": "Si_Hf–O_i(0) + h⁺ → Si_Hf–O_i(+1)", "centre": "neutral", "energy_released_eV": {"HSE06": 0.86, "DD-r²SCAN": 1.24, "HISS": 1.24, "r²SCAN": 0.27}, "barrier_rests_on_an_extended_curve_in": "HSE06, DD-r²SCAN, HISS and r²SCAN", "barrier_on_the_curves_eV": {"HSE06": 0.05, "DD-r²SCAN": 0.0, "HISS": 0.04}, "Marcus's_barrier_eV": {"HSE06": 0.07, "DD-r²SCAN": 0.02, "HISS": 0.03, "r²SCAN": 0.2}, "absorbed_light_that_frees_the_carrier_eV": {"HSE06": 2.69, "DD-r²SCAN": 3.15, "HISS": 3.29, "r²SCAN": 1.9}, "direct_multiphonon_cross_section_at_300_K_cm²": {"HSE06": 1.4e-15, "DD-r²SCAN": 6.6e-15, "HISS": 1.8e-15, "r²SCAN": 6.4e-18}, "its_range_among_the_hybrids_in_decades": 0.7, "in_HSE06": {"coupling_eV_per_u½Å": 0.0075, "coupling_taken_at": "Si_Hf–O_i(+1)", "Sommerfeld_factor_at_300_K": 1.0, "coefficient_at_300_K_cm³_per_s": 9.5e-09, "cross_section_cm²": {"150 K": 1.5e-15, "450 K": 1.5e-15}, "its_activation_energy_near_300_K_eV": 0.0}}, "agreement_between_methods": {"the_level_lies": {"in the gap's lower half": "HSE06, DD-r²SCAN, HISS and r²SCAN"}, "the_electron's_capture_is": {"inverted": "HSE06, DD-r²SCAN, HISS and r²SCAN"}, "the_hole's_capture_is": {"not inverted": "HSE06, DD-r²SCAN, HISS and r²SCAN"}, "range_of_λ_among_the_hybrids_as_percent_of_its_mean": 12}, "atoms_in_HSE06": {"orbital_that_takes_the_carrier": "By Löwdin's projections at x = 0.5 and one k-point, which can make like atoms differ, it has 32% on O1 (mostly p), 26% on O7 (mostly p) and 21% on O2 (mostly p), and 1% on the half of the atoms that is furthest from the defect.", "bonds_and_near_distances_that_change_most_Å_from_+1_to_0": ["Hf1–O2 2.345 → 2.948", "Hf4–O1 3.295 → 2.740", "Hf2–O1 2.934 → 3.296", "Hf1–O1 2.642 → 2.317", "Hf3–O2 2.298 → 2.123", "O1–O7 2.13 → 2.30", "Hf4–O2 2.208 → 2.093"], "columns": "atom | place at x = 0, in Å from the defect's middle | move to x = 1, in Å | moments at x = 0 and 1, in μB | Bader charges likewise", "nearest_atoms": ["O1 | -0.23 -0.36 -0.80 | -0.52 -0.20 0.11 | 0.45 0.00 | -0.48 -0.83", "Si1 | 0.23 0.36 0.80 | -0.09 -0.09 -0.13 | 0.01 0.00 | 3.29 3.28", "O2 | -0.90 -1.51 -1.00 | 0.31 -0.45 0.35 | 0.11 0.00 | -0.67 -0.72", "O3 | 0.89 1.56 -0.15 | -0.03 -0.08 -0.09 | 0.00 0.00 | -1.52 -1.54", "O4 | 0.68 0.76 2.37 | -0.05 -0.04 -0.11 | 0.00 0.00 | -1.51 -1.50", "O5 | 1.41 -0.90 0.80 | -0.03 -0.04 -0.07 | 0.04 0.00 | -1.49 -1.50", "O6 | -1.37 1.02 1.23 | -0.06 0.04 -0.02 | 0.00 0.00 | -1.53 -1.52", "O7 | -1.52 1.22 -1.43 | -0.02 0.21 -0.09 | 0.33 0.00 | -1.16 -1.34", "Hf1 | -2.06 -0.39 -2.71 | 0.05 0.12 0.10 | 0.00 0.00 | 2.77 2.78", "O8 | -1.35 -1.64 1.68 | -0.04 0.02 0.08 | 0.00 0.00 | -1.37 -1.36", "Hf2 | 0.22 2.18 -2.20 | -0.01 0.02 -0.02 | 0.00 0.00 | 2.79 2.77", "Hf3 | 0.28 -3.05 -2.24 | -0.01 -0.03 0.00 | 0.00 0.00 | 2.76 2.76", "Hf4 | -2.48 -2.60 0.09 | 0.04 0.03 0.02 | 0.00 0.00 | 2.78 2.77", "O9 | 0.96 -3.62 -0.29 | 0.14 -0.20 -0.09 | 0.00 0.00 | -1.36 -1.34", "O10 | -3.18 3.30 -1.86 | -0.09 0.13 0.05 | 0.02 0.00 | -1.34 -1.35"]}, "curves_in_HSE06": {"columns": "x | Q in u½Å | the cell's energy in eV above its own minimum, of Si_Hf–O_i(+1) | of Si_Hf–O_i(0). Brackets mark a point that the curve leaves out, as one charge's electrons are changing their state there or before it, and a dash one that wasn't obtained.", "points": ["-0.74 | -4.04 | 2.617 | 4.607", "-0.57 | -3.12 | 1.422 | 3.316", "-0.40 | -2.19 | 0.623 | 2.430", "-0.28 | -1.53 | 0.275 | 2.020", "0.00 | 0.00 | 0.000 | 1.541", "0.17 | 0.91 | 0.056 | 1.372", "0.33 | 1.81 | 0.174 | 1.139", "0.50 | 2.72 | 0.308 | 0.802", "0.67 | 3.63 | 0.459 | 0.423", "0.83 | 4.54 | 0.641 | 0.119", "1.00 | 5.44 | (0.828) | 0.000", "1.19 | 6.45 | (1.044) | 0.162", "1.36 | 7.38 | (1.477) | 0.594", "1.55 | 8.45 | – | 1.370", "1.78 | 9.70 | – | 2.543"]}, "host_crystal": {"primitive_cell_Å": ["5.1136 0.0000 -0.0068", "0.0000 5.1816 0.0000", "-0.8647 0.0000 5.2237"], "supercell_matrix": [[-1, 2, -1], [1, 2, 1], [2, -1, -1]], "nearest_image_Å": 12.4, "means_over_directions_in_r²SCAN": {"optical_permittivity": 4.55, "static_permittivity": 17.6, "mean_longitudinal_optical_phonon_meV": 83}, "masses_of_one_band_and_valley_in_HSE06": {"electron": {"density_of_states": 1.6, "harmonic_mean": 1.3}, "hole": {"density_of_states": 3.1, "harmonic_mean": 2.7}}}, "notes_on_the_results": {"notes_with_values_in_HSE06_unless_they_name_another_method": ["This Si_Hf–O_i(+1) lies 0.30 eV above the lowest that was found at that charge, and so is metastable. The level between the two charges' lowest states is at 1.16 eV from the valence band's edge.", "In HSE06, DD-r²SCAN, HISS and r²SCAN the level stops moving along the line before it reaches the conduction band. An excited state, which an extended curve may follow, or other motions could still take it there, so this doesn't show that electrons are captured slowly.", "In HSE06, DD-r²SCAN and r²SCAN an atom moves by over 0.6 Å, so one straight vibration describes the change only roughly.", "In HISS the carrier changes its orbital on the defect between the minima. The curves keep to one orbital, so barriers beyond that change are less sure."]}, "run_times": ["HSE06 relaxation and search for lower electronic states in our DFT code, 4 runs (145 atoms): 28 to 61 s each on one H100.", "HSE06 in our DFT code: both charges' relaxations, the points of both curves, and the searches for lower electronic states (145 atoms): 265 s on one H100.", "HSE06 relaxation of the perfect supercell, and band edges in the primitive cell, in our DFT code (144 atoms): 19 s on one H200.", "HSE06 electron–phonon couplings with the band edges in our DFT code (145 atoms): 152 s on one H100.", "DD-r²SCAN in our DFT code: both charges' relaxations, the points of both curves, and the searches for lower electronic states (145 atoms): 326 s on one H100.", "DD-r²SCAN relaxation of the perfect supercell, and band edges in the primitive cell, in our DFT code (144 atoms): 17 s on one H200.", "HISS in our DFT code: both charges' relaxations, the points of both curves, and the searches for lower electronic states (145 atoms): 338 s on one H100.", "HISS relaxation of the perfect supercell, and band edges in the primitive cell, in our DFT code (144 atoms): 49 s on one H200.", "r²SCAN in our DFT code: both charges' relaxations, the points of both curves, and the searches for lower electronic states (145 atoms): 1,331 s on 32 vCPUs (Intel Xeon 6975P-C).", "r²SCAN relaxation of the perfect supercell, and band edges in the primitive cell, in our DFT code (144 atoms): 20 s on 32 vCPUs (AMD EPYC)."]}